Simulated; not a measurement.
{"formula": "CdZn3O4", "space_group": "Pmn2_1", "property": "point defect", "of": {"defect": "interstitial Zn"}, "method": {"name": "HSE06 supercell at one k-point, with the atoms held where r²SCAN left them after a search in PBEsol, and corrected for its size", "program": "VASP 6.6.1, with our DFT code for the band gap and the permittivities, and pydefect 0.10.1 for the correction"}, "notes": ["Charges from +2 to 0 were calculated, in a supercell of 64 atoms whose images lie 10.3 Å apart. There, at one mean-value k-point, away from Γ, VASP relaxed six defect structures with PBEsol, and then, with r²SCAN, the best at each charge that the defect held. A relaxation stops, often at its first step in the second functional, once it is predicted to gain under 4 meV more in the first or 8 meV in the second, and that gain is counted. One that runs out of steps may have up to 50 meV left. The size correction (after Kumagai and Oba) uses a static permittivity of 9.7 to 10.6 by axis.", "Only its likeliest places were calculated, so a lower one may have been missed. Only the nearest neighbours are listed, so longer bonds may be left out.", "A shallow level's depth isn't the hybrid's own, since the model takes its mass and permittivity from the study in r²SCAN.", "The remaining notes are on the crystal's structure and ground state.", "The gap of an oxide of Zn, Cd, In or tetravalent Sn in r²SCAN is often half the real one."], "caution": "Some of these results are doubtful; see the notes after them.", "values": {"host_band_gap_eV": 1.99, "stable_charges": [2, 1, 0], "further_charges_may_be_stable": true, "transition_levels": [{"charges": "+2/+1", "above_valence_band_eV": 1.89, "below_conduction_band_eV": 0.09, "kind": "shallow donor"}, {"charges": "+1/0", "above_valence_band_eV": 1.96, "below_conduction_band_eV": 0.02, "kind": "shallow donor"}]}, "structure": {"cell": {"a": 6.657, "b": 5.757, "c": 5.338}, "sites": [["Cd", "2a", 0, 0.1637, 0], ["Zn", "2a", 0, 0.8226, 0.4986], ["Zn", "4b", 0.2486, 0.3361, 0.5005], ["O", "2a", 0, 0.1585, 0.583], ["O", "2a", 0, 0.8025, 0.129], ["O", "4b", 0.2325, 0.6545, 0.6319]], "relaxed_in": "r²SCAN", "starting_structure": "a calculated one from the Alexandria database"}, "ground_state": {"method": "r²SCAN", "program": "our DFT code", "energy_above_hull_meV_per_atom": 25, "magnetic_order": "none"}, "notes_on_the_results": {"notes": ["VASP then ran HSE06 on two of the defect's structures and on the perfect cell, with the atoms held. Those are the states that were stable in r²SCAN or might become so, and the hybrid hasn't tested any other charge. The valence-band top is the perfect cell's highest level, moved by r²SCAN's step from its k-point to the true top, and the gap of 2.0 eV is HSE06's by our DFT code.", "As the Fermi level rises through the gap, the defect's charge goes from +2 to +1, then 0. (+2/+1) is shallow: no deeper state of its electron was found, and a hydrogen-like model with a calculated band mass of 0.17 free-electron masses binds it by roughly 0.091 eV. (+1/0) is shallow: no deeper state of its electron was found, and a hydrogen-like model with a calculated band mass of 0.17 free-electron masses binds it by roughly 0.023 eV. No negative state was found to be stable in the gap.", "Counting from the valence-band top, the study from r²SCAN's energies, in the same gap, has (+2/+1) shallow, about 0.091 eV from the conduction-band bottom by a hydrogen-like model; (+1/0) shallow, about 0.023 eV from the conduction-band bottom by a hydrogen-like model.", "At a charge of +2, it has 6 O at 2.04 to 2.37 Å and 2 Zn at 2.46 Å.", "In HSE06 some of the charge is in a band at a charge of +1, so that state is left out.", "No run was made at a negative charge, since the search stops where PBEsol shows no level of the defect's own for more electrons, so such a state isn't ruled out.", "These further numbers aren't settled. A state at a charge of +1 isn't counted, since some of the charge is in a band. If it is counted, then by HSE06's own states, at +2 and +1, (+2/+1) lies 0.07 eV inside the conduction band. The energy of so spread an electron depends on the cell. At its one k-point, the perfect crystal's lowest empty level lies 0.94 eV above the conduction-band bottom, and the electron gains up to 0.16 eV by exchange with itself.", "The remaining notes are on the crystal's structure and ground state.", "Learned potentials relaxed some other structures of this formula and put them higher, and DFT didn't calculate them, so one may still be lower."], "on_the_method": {"known_error": "This sort of defect wasn't checked systematically, but donors' levels deeper than 0.1 eV were 0.3 eV from measured ones on average, and anion vacancies' 0.5 eV."}}, "run_times": {"this_property": ["Our DFT code, r²SCAN single point (16 atoms, 48 k-points): 13 s on 4 vCPUs (Intel Xeon).", "Our DFT code, HSE06 single point (16 atoms, 90 k-points): 2.0 min on 16 vCPUs (Intel Xeon).", "Our DFT code, r²SCAN single point with band energies (16 atoms, 108 k-points, bands at 4 k-points): 26 s on 4 vCPUs (Intel Xeon).", "Our DFT code, r²SCAN DFPT Γ-point phonons, permittivity and Born charges with their ground state (16 atoms, 200 k-points, 990-point k-mesh for the density and further k-points of its own for the field's response): 4.9 min on 16 vCPUs (AMD EPYC).", "pydefect, finite-size charge corrections, 7 runs: 1 to 3 s each on 4 vCPUs (AMD EPYC), summing to 14 s.", "Its runs, timed or not, include those on the perfect crystal, and the semilocal search for the defect's structures."]}}